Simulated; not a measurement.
{"formula": "Cs2RbAu3Bi2", "space_group": "R-3m", "property": "Mössbauer parameters", "of": {"nucleus": "197Au"}, "method": {"name": "r²SCAN+rVV10", "program": "dft", "known_error": "Those of linear gold(I) were 11 to 38% too small, and those of square-planar gold(III) up to 1.9 mm/s off, most of all where the measured one is near zero."}, "notes": ["Spin–orbit coupling is left out, which can move the gradients at and beside Au and Bi. In our tests it moved some heavy elements' by next to nothing, and Bi's in Bi₂Se₃ by over half.", "The line was fitted to shifts from −1.47 to +2.45 mm/s, so one outside that range may be further off.", "The remaining notes are on the crystal's structure and ground state.", "Without spin–orbit coupling, the gap in r²SCAN+rVV10 of a compound of Pb, Bi or Po can be far wider than the real one, as it is in PbTe and Bi₂Te₃.", "With spin–orbit coupling a gap in r²SCAN+rVV10 is usually too narrow, so it needn't be nearer the real one than the gap without."], "structure": {"cell": {"a": 6.666, "c": 22.511}, "sites": [["Cs", "6c", 0, 0, 0.4196], ["Rb", "3a", 0, 0, 0], ["Au", "9d", 0.5, 0, 0.5], ["Bi", "6c", 0, 0, 0.2537]], "relaxed_in": "r²SCAN+rVV10", "starting_structure": "a calculated one from the Open Quantum Materials Database"}, "values": {"sites": {"Au": {"isomer_shift_mm_per_s": null, "quadrupole_splitting_mm_per_s": -4.25, "Vzz_1e21_V_per_m2": -39.7, "asymmetry": 0.25, "Vzz_axis": "towards a neighbouring Bi"}}}, "ground_state": {"method": "r²SCAN+rVV10", "program": "dft", "energy_above_hull_meV_per_atom": 31, "magnetic_order": "none"}, "notes_on_the_results": {"notes": ["The parameters are for atoms at rest. Velocities are for the γ ray of 77.3 keV. The splitting has the sign of eQVzz, for the ground level's tabulated quadrupole moment Q of +547 mb (Stone, IAEA, INDC(NDS)-0833, 2021).", "At Au the isomer shift comes out as +3.05 mm/s.", "By Löwdin's projections in the DFT code, Au's d orbitals hold 9.76 electrons, and dxy + dx²−y² − (dxz + dyz)/2 − dz² is +0.11, with z along the axis of Vzz. These counts move charge from anions to cations, so they compare only between sites with like neighbours, and to about 0.03 electron. A positive imbalance makes Vzz more positive, but uneven p orbitals, which aren't counted, often outweigh it.", "The isomer shift is against a source in Pt, from the density at the nucleus by a straight line that is fitted to the measured shifts of 12 sites. It misses those by nearly a fifth of their range, so the shift isn't given as a value."]}, "run_times": {"this_property": ["r²SCAN+rVV10 single point with electric field gradients (8 atoms, 196 k-points): 27 s on 4 vCPUs (Intel Xeon).", "r²SCAN+rVV10 single point (8 atoms, 196 k-points): 22 s on 4 vCPUs (AMD EPYC).", "Together these used 3.3 vCPU-minutes."]}}